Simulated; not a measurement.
{"formula": "SrCo2Al5", "space_group": "Immm", "property": "plasma frequency and Fermi velocity", "method": {"name": "r²SCAN", "program": "The DFT code and BoltzTraP2 26.3.1", "known_error": "In our tests on 28 metals, its plasma frequencies missed the measured ones by 13% in the median and were mostly too high, most of all in the magnets Fe and FeSn, at 1.7 and 2.6 times the measured."}, "notes": ["BoltzTraP2 interpolated the bands from 2198 irreducible k-points. The sums over the Fermi surface are at 300 K, without spin–orbit coupling. The plasma frequency is Drude's, unscreened. All electrons are taken to have one mean free path λ, which isn't calculated. Correlations that make electrons heavier are left out.", "These are the figures of the magnetic order that is given, and can change much with that order.", "The remaining notes are on the crystal's structure and ground state.", "r²SCAN puts the magnetic metals Cr, Fe and Co too low in energy beside many of their compounds, so one that has been made can seem unstable, most of all where that element is among its competing phases."], "caution": "The crystal's structure or ground state is in some doubt; see the notes after the results.", "structure": {"cell": {"a": 4.004, "b": 7.041, "c": 9.925}, "sites": [["Sr", "2a", 0, 0, 0], ["Co", "4j", 0.5, 0, 0.2729], ["Al", "2d", 0.5, 0, 0.5], ["Al", "8l", 0, 0.188, 0.3306]], "relaxed_in": "r²SCAN", "starting_structure": "a calculated one from the Alexandria database"}, "values": {"plasma_frequency_eV": 3.51, "rms_fermi_velocity_1e5_m_per_s": 3.73, "resistivity_times_mean_free_path_1e-16_ohm_m2": 16.1, "lowest_plasma_frequency_eV": 2.48, "highest_plasma_frequency_eV": 4.62, "resistivity_times_mean_free_path_along_best_axis_1e-16_ohm_m2": 9.58, "resistivity_times_mean_free_path_along_worst_axis_1e-16_ohm_m2": 31.0}, "ground_state": {"method": "r²SCAN", "program": "dft", "energy_above_hull_meV_per_atom": 99, "magnetic_order": "antiferromagnetic", "kind_of_order_is_decided_in_this_method": false}, "notes_on_the_results": {"notes": ["The plasma frequency is 4.62 eV along a, 3.09 along b and 2.48 along c, with a root mean square of 3.51. On their own k-mesh, these sums have 0.59 states per eV and atom at the Fermi level.", "The resistivity times λ is 9.58 × 10⁻¹⁶ Ω m² along a, 20.3 along b and 31.0 along c, with a harmonic mean of 16.1.", "The remaining notes are on the crystal's structure and ground state.", "The magnetic order is undecided, since the lowest states are too close to rank with confidence. Only some starts reach its moments, and DFT often gives such a metal moments that the real one lacks, so this one's may not be real."]}, "run_times": {"this_property": ["r²SCAN single point with band energies, 13 runs (16 atoms, 320 k-points, spin-polarised): from 27 s (bands at 144 k-points) to 49 s (bands at 320 k-points) on 16 vCPUs (AMD EPYC), summing to 9.0 min.", "BoltzTraP2, band interpolation and Boltzmann transport, 5 runs (16 atoms, 22 bands): from 3 s (60 irreducible k-points) to 37 s (2,198 irreducible k-points) on 4 vCPUs (AMD EPYC), summing to 57 s.", "Together these used 2.5 vCPU-hours."]}}